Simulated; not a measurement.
{"formula": "EuNpO4", "space_group": "R-3m", "property": "orbital make-up of the electronic states", "method": {"name": "r²SCAN+U (U = 1 eV on Np), with Löwdin's projections of the states", "program": "dft", "known_error": "We haven't tested it with a U on an f shell, and without a U another choice of orbitals often changes a share by 10 to 60% of itself, and typically moves a centre by 0.1 eV, or by 0.3 for an early metal's d and 0.7 for a metal's p."}, "notes": ["The DFT code projects the states on free atoms' orbitals, made orthogonal by Löwdin's method, and our own script averages over energy, so counts and shares are approximate.", "A shell's centre is the mean energy of the middle 80% of its filled states, over all its element's atoms, and its marks are the means around their 10% and 90% points. Its count includes its share of the bonds, so a formally empty shell has one too.", "What a shell has below the lowest energy that is counted, as in the 2s bands of N, O and F, is left out, so its count can be short.", "Energies are from the Fermi level, and states are counted down to −12 eV. A shell may have gaps between its marks, so its centre is a mean and needn't be a level. Weight in a distant band can pull a mark far out, and the centre too.", "The U lowers the filled states of the shell that it acts on and raises the empty ones, so these figures depend on its size.", "In reality the 5f states of Np are much changed by spin–orbit coupling and by correlation, which are left out, so their figures are only a rough guide.", "Densities of states are of both spins, and are converged to about 5%, except beside narrow peaks and in dips. Those at the Fermi level are averaged over about 0.1 eV, so beside a steep edge they take in its tail.", "The rest of the states lies in shells that aren't named, such as most elements' outer s, or in no orbital, as between the atoms. Most metals' empty p shells aren't projected on, so their neighbours' counts and shares take in part of that weight.", "The d shells of Eu and Np are wide enough to take in part of the neighbours' states, so their weight in the filled states and at the Fermi level can be too high.", "These states are calculated without spin–orbit coupling, which would split Eu 4f.", "The remaining notes are on the crystal's structure and ground state.", "r²SCAN can make the volume of a compound of divalent Eu 5% too small. It also binds trivalent Eu too weakly, by about 0.6 eV for each Eu atom beyond its usual error, in our test against measurement.", "The ground state's moments on neptunium are the spins alone, without the orbital moments that spin–orbit coupling brings. The real moments on neptunium, and their order, may be quite different, or they may vanish.", "r²SCAN+U can choose the wrong magnetic order, or give one to a crystal that really has none."], "caution": "The crystal's structure or ground state is in some doubt; see the notes after the results.", "structure": {"cell": {"a": 3.9, "c": 17.916}, "sites": [["Eu", "3a", 0, 0, 0], ["Np", "3b", 0, 0, 0.5], ["O", "6c", 0, 0, 0.1328], ["O", "6c", 0, 0, 0.3831]], "relaxed_in": "r²SCAN+U (U = 1 eV on Np)", "starting_structure": "a calculated one, made by putting other elements into a structure from the Materials Project or the Crystallography Open Database and relaxing it with the learned potential PET-OMat"}, "values": {"filled_shells": {"Eu 5d": {"electrons_per_atom": 1.1, "centre_eV": -3.91, "lower_mark_eV": -5.0, "upper_mark_eV": -2.3}, "Eu 4f": {"electrons_per_atom": 6.3, "centre_eV": -1.47, "lower_mark_eV": -2.4, "upper_mark_eV": -0.9}, "Np 6d": {"electrons_per_atom": 1.5, "centre_eV": -4.36, "lower_mark_eV": -5.2, "upper_mark_eV": -2.5}, "Np 5f": {"electrons_per_atom": 3.5, "centre_eV": -1.87, "lower_mark_eV": -3.8, "upper_mark_eV": -0.6}, "O 2p": {"electrons_per_atom": 4.6, "centre_eV": -3.23, "lower_mark_eV": -4.8, "upper_mark_eV": -1.7}}, "states_at_the_fermi_level_per_eV_per_atom": 0.21, "mean_states_per_eV_per_atom_in_ranges_from_the_fermi_level": {"−1.5 to 0 eV": 0.57, "−0.3 to 0 eV": 0.1, "0 to 0.3 eV": 0.55, "0 to 1.5 eV": 0.33}, "shares_at_the_fermi_level_percent": {"Eu 4f": 70, "O 2p": 15, "Np 5f": 12, "the rest": 3}, "states_at_the_fermi_level_per_eV_per_atom_of_its_element": {"Eu 5d": 0.005, "Eu 4f": 0.89, "Np 6d": 0.002, "Np 5f": 0.15, "O 2p": 0.048}}, "ground_state": {"method": "r²SCAN+U", "program": "dft", "energy_above_hull_meV_per_atom": 0, "magnetic_order": "ferromagnetic"}, "notes_on_the_results": {"notes": ["Within 1.5 eV of the Fermi level the density of states, per eV and atom and averaged over about 0.1 eV, is highest (1.89) at −1.05 eV. It stays above half of that from −1.18 to −0.78 eV. Unaveraged, it is under 0.002, as in a gap or a very light band, from about +0.32 to +1.12 eV.", "The remaining notes are on the crystal's structure and ground state.", "Its Eu has a moment of about 6 μB, which marks it as trivalent, or nearly so. The real trivalent ion has no moment in its ground state, since its orbital moment, which is left out here, cancels its spin. r²SCAN+U also puts its one empty majority-spin 4f level at or just above the Fermi level, which closes any real gap or makes it far too narrow.", "The gap depends on the magnetic order: on the k-points of the final runs in r²SCAN+U, an order with opposed spins at +4.3 meV per Eu or Np atom has a gap of about 0.3 eV, where the given order has none.", "An order of the f orbitals strains the crystal by up to 1.4% and shifts atoms by up to 0.02 Å, which is averaged out in the structure that is given.", "The electrons with a U may settle in several states, and this is the lowest that a search found in this cell. An order of f orbitals can distort a crystal far more here than it really does.", "r²SCAN puts europium's filled 4f states too high, which often closes a gap, and then makes its magnetic order unreliable. In that functional the crystal's electrons nearly fill whole bands, so the real one may well be a semiconductor.", "Spin–orbit coupling takes the ground state's density of states at the Fermi level from 0.21 to 0.26 per eV per atom."]}, "run_times": {"this_property": ["r²SCAN+U single point with density of states (6 atoms, 726 k-points, 4,400-point k-mesh for the density of states, spin-polarised): 55 s on 16 vCPUs (AMD EPYC)."]}}